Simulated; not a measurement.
{"formula": "C12H12N2O2", "space_group": "C2/c", "property": "Bader charges", "method": {"name": "r²SCAN+rVV10, with Bader's analysis of the density", "program": "our DFT code", "known_error": "In our tests on over 100 crystals, our DFT code's and VASP's mean charges of an element differed by 0.01 e in the median, and by about 0.3 e at most, in perchlorates, where our DFT code's match a calculation with all the electrons."}, "notes": ["Sites are numbered by element in the order of the structure's list, and are given only where an element's atoms differ by 0.05 e or more.", "A Bader charge is not an oxidation state: in a salt it's usually smaller, and in an alloy it also counts how the atoms share the space.", "Our own script averages the atoms' charges, and gives any maximum of the density on a bond between two like atoms of a non-metal or metalloid to those atoms.", "The remaining notes are on the crystal's structure and ground state.", "In a crystal of molecules, the gap in r²SCAN+rVV10 was typically 35 to 45% narrower than by G₀W₀ in our tests."], "values": {"mean_charges_e": {"C": 0.13, "H": 0.08, "O": -0.63, "N": -0.67}, "charges_of_unlike_sites_e": {"C1": 0.43, "C2": 0.39, "C3": 0.0, "C4": -0.01, "C5": 0.02, "C6": -0.04, "H1": 0.16, "H2": 0.07, "H3": 0.08, "H4": 0.09, "H5": 0.05, "H6": 0.03}, "mean_basin_volumes_Å3": {"C": 9.9, "H": 5.8, "O": 14.9, "N": 9.0}}, "structure": {"cell": {"a": 10.766, "b": 8.996, "c": 10.351, "beta": 105.93}, "sites": [["C", "8f", 0.033, 0.159, 0.3222], ["C", "8f", 0.0731, 0.2844, 0.5298], ["C", "8f", 0.1143, 0.0454, 0.3844], ["C", "8f", 0.1572, 0.1742, 0.5916], ["C", "8f", 0.1786, 0.0492, 0.5209], ["C", "8f", 0.2303, 0.4288, 0.9131], ["H", "8f", 0.0538, 0.3851, 0.5788], ["H", "8f", 0.1306, 0.0454, 0.8222], ["H", "8f", 0.1534, 0.4738, 0.8305], ["H", "8f", 0.2112, 0.1885, 0.6958], ["H", "8f", 0.1879, 0.3763, 0.986], ["H", "8f", 0.219, 0.1572, 0.1276], ["O", "8f", 0.0765, 0.3749, 0.1568], ["N", "8f", 0.0084, 0.2756, 0.3972]], "relaxed_in": "r²SCAN+rVV10", "starting_structure": "a measured one from the Crystallography Open Database"}, "ground_state": {"method": "r²SCAN+rVV10", "program": "our DFT code", "energy_above_hull_meV_per_atom": 303, "magnetic_order": "none"}, "notes_on_the_results": {"notes": ["The remaining notes are on the crystal's structure and ground state.", "Its volume ends 6% smaller than in the measured structure from which it began. The calculation leaves out thermal and zero-point expansion."]}, "run_times": {"this_property": ["Our DFT code, r²SCAN+rVV10 single point with Bader charges (56 atoms, 96 k-points): 39 s on 16 vCPUs (Intel Xeon)."]}}